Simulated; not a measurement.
{"property": "capture of carriers at a defect's level", "host": "Hf₀.₅Zr₀.₅O₂ in hafnia's polar orthorhombic form, with Hf and Zr in alternate (001) planes", "formula": "HfZrO4", "space_group": "Pc", "defect": "C on a site of O next to an interstitial H", "symbol": "C_O–H_i", "level": "(+2/+1)", "lies_on": "site 2 of O's 4 kinds (2 Hf and 1 Zr at a mean 2.11 Å in the crystal)", "series": ["Capture at the levels of C_O–H_i in Hf₀.₅Zr₀.₅O₂ in hafnia's polar orthorhombic form, with Hf and Zr in alternate (001) planes", "Capture at the (+2/+1) level of C_O in Hf₀.₅Zr₀.₅O₂ in hafnia's polar orthorhombic form, with Hf and Zr in alternate (001) planes, alone and with a neighbouring defect", "Capture at the (+2/+1) level of H_i in Hf₀.₅Zr₀.₅O₂ in hafnia's polar orthorhombic form, with Hf and Zr in alternate (001) planes, alone and with a neighbouring defect"], "method": "Every value is calculated by DFT, and not measured, in our plane-wave PAW DFT code. Each is under its method's name: the screened hybrid HSE06; DD-r²SCAN, which is r²SCAN with a share of 1/ε∞ = 0.205 of unscreened exact exchange; the middle-range hybrid HISS; or plain r²SCAN, whose gap is too narrow. The cell has 144 sites, on r²SCAN's lattice, with one mean-value k-point and smooth cutoffs centred on 510 eV (HSE06 and HISS) and 540 eV (DD-r²SCAN and r²SCAN). Each charge's start came from a search of many sites, shapes and spins in r²SCAN and HSE06, on an earlier build. HSE06 relaxed those starts. To find two states that a downhill path joins, one charge's structure is then given the other charge and relaxed. Each method relaxed both states at those spins, and followed each along the line through the minima, with closed shells kept unpolarised. Lower electronic states were searched for at both minima's structures, and not at the other points. The points take a looser SCF tolerance than the default, which moved a test's energy by under 0.2 meV. Where the carrier leaves its orbital on the defect, the difference of the two curves is extended as a straight line. Levels have Kumagai and Oba's correction (Phys. Rev. B 89, 195205), and count from that method's own band edges. The ions beyond the cell are added, as a second vibration that a point charge displaces, to the relaxation energies, Huang–Rhys factors, light, barriers and cross-sections. Cross-sections follow Alkauskas, Yan and Van de Walle (Phys. Rev. B 90, 075202), on each method's anharmonic curves. All take HSE06's electron–phonon coupling with the bands within 26 meV of the edge, uncorrected for the cell's charge, and a point charge's Sommerfeld factor at HSE06's harmonic mean mass. That analysis is by our own code. There is no spin–orbit coupling, dispersion term, vibrational entropy or narrowing of the gap by vibrations.", "lab_check": {"result": "This kind missed most of the marks that were set before it was compared with measurements. Only its levels passed. The figures are HSE06's, mostly for Si, Ge and GaN, and no gate oxide or silicon nitride was checked.", "levels": "Passed in HSE06 and DD-r²SCAN, and missed in the other two. 55 of 57 were found, and missed by 0.13 eV on average (10% of the gap), and by up to 0.67. DD-r²SCAN's missed by 0.13, HISS's by 0.18 and r²SCAN's by 0.28. Differences within a host missed by 0.14 eV, which is 90% of their mean size, though those over 0.2 eV had the right sign in 93% of pairs. The only three in oxides (Ga₂O₃ and ZnO) were all about 0.4 eV too shallow (34 to 71% of their depth). HSE06's gaps of GaN and AlN are 8% too narrow, and the other hybrids' 5 to 16% too wide. Oxides' gaps may be further off.", "relaxation_energies": "Missed. 20 were too large by 0.17 eV on average (53% of the measured mean), as an offset and not a factor, and the other hybrids' were larger still. In GaN about 0.07 eV of that comes from how the measured ones are defined. Changes within a host were good to 28%, and those over 0.1 eV had the right sign in 96% of pairs. Ten phonon energies were 37% too low, largely as they leave out the ions beyond the cell.", "light": "Missed. All 16 energies were too low, by 0.45 eV on average (17%; DD-r²SCAN's missed by 12% and HISS's by 11%) and by up to 1.3 in ZnO, though changes over 0.2 eV within a host all had the right sign. Ten widths in GaN were within 11% on average, but their order was unreliable.", "cross_sections": "Missed badly. 30 of 44 got a value. The 16 that release under three times their relaxation energy were off by a median factor of 10, and by up to 10⁵. The other 14 were off by a median factor of about 6,000, and by up to 10¹⁰ or more, nearly all too low, as were all 7 at attractive centres.", "barriers": "Missed. The cross-sections' own had a value for only 11, which missed by 0.02 eV on average, or as much as their size. Of the 16 classical barriers on the curves, 8 were under 0.1 eV, and the rest were 0.12 to 2.3 eV. So a high barrier or a small cross-section here doesn't show that the real capture is slow."}, "known_error": "A random sample, of 69 levels of 25 defects, was repeated in HSE06 in a cell about twice as large, at one k-point. In gaps over 2 eV the levels moved by 0.3% of the gap on average, the relaxation energies by 1.5% of their mean and the barriers by 5% of theirs. In narrower gaps those were 1.3%, 7% and 27%, the last mostly in a few cases. Cross-sections typically moved under twofold, but at worst by over 10⁵ (in Ge). By the later, fuller set of those repeats, about one in nine distances between the minima, and one in seven Huang–Rhys factors, moved by 10% or more. Searching 26 crossings in all coordinates changed their barriers by about 20% of their mean, and lowered 5 by over 0.1 eV. In a small cell, VASP's HSE06 repeated 172 sums of the two relaxation energies to 0.3% of their mean in the wider gaps, and to 0.5% in the narrower. In one more it ended in another electronic state, and was 55% higher. A barrier that rests on an extended curve is rough. Searching 61 defects again, with three times the random moves, found a lower state at 7 of their 183 stable charges (4%).", "definitions": "Q is the mass-weighted distance along the straight line from the higher charge's minimum (x = 0) to the lower's (x = 1). A charge's relaxation energy is its energy at the other's structure above its own minimum. Its phonon energy is from the cell's curvature along Q about that minimum, and its Huang–Rhys factor counts the phonons in its relaxation. A barrier on the curves is the least classical energy at which the two states meet, with the carrier at its band's edge. Tunnelling or a crossing off the line can make a real activation energy far lower, and a repulsive centre's field adds to it. Marcus's is (released − λ)²/4λ, for the mean relaxation energy λ, where the two are within twofold. A capture is inverted if it releases more than the final charge's relaxation energy. Light's energies are vertical ones, between the level and that band's edge. They're given where they lie in the gap and both charges keep the carrier on the defect, and don't show that it glows. A width is at half height, for a Gaussian. It takes one vibration along the line for all those in the cell, and so is narrower than they would give wherever soft and stiff ones both take part. A cross-section is for direct capture by many phonons alone, into one final structure, and is the coefficient over √(3kT/m), with the density-of-states mass. It leaves out capture through excited or hydrogen-like states, other vibrations, Auger capture and light, so a real one can be far larger. The carrier is taken to be in its band, though many oxides trap holes by themselves. A host's atom between the sites, with an empty site beside it, has sometimes just swung aside by about 1 Å, with its bonds whole. A small v is a vacancy.", "notes_with_values_in_HSE06_unless_they_name_another_method": ["In this host HSE06 traps a hole with no defect, about 0.35 eV from its band's edge. So a defect binds one only by as much as its level is deeper than that.", "Some of these results are doubtful; see the notes after them."], "band_gap_eV": {"HSE06": 5.62, "DD-r²SCAN": 6.33, "HISS": 6.49, "r²SCAN": 4.47}, "level_above_valence_band_eV": {"HSE06": 2.37, "DD-r²SCAN": 2.77, "HISS": 2.96, "r²SCAN": 1.63}, "distance_between_the_minima_u½Å": {"HSE06": 2.12, "DD-r²SCAN": 2.11, "HISS": 2.12, "r²SCAN": 2.06}, "longest_move_of_an_atom_Å": {"HSE06": 0.22, "DD-r²SCAN": 0.22, "HISS": 0.22, "r²SCAN": 0.22}, "part_of_each_relaxation_energy_from_ions_beyond_the_cell_eV": 0.29, "states": [{"charge": 2, "net_spin_μB": 1, "structure_in_HSE06": "One H lies between the sites, with 1 C at 1.08 Å and 4 O at 2.02 to 2.35 Å. One C lies between the sites, with 1 H at 1.08 Å, 1 O at 1.39 Å, 2 Hf at 2.22 to 2.91 Å and 1 Zr at 2.32 Å. A 3-fold site of O is empty, 1.45 Å from the H and 1.03 Å from the C. Those two atoms are 1.08 Å apart.", "relaxation_energy_eV": {"HSE06": 1.1, "DD-r²SCAN": 1.13, "HISS": 1.18, "r²SCAN": 1.03}, "phonon_energy_meV": {"HSE06": 41, "DD-r²SCAN": 42, "HISS": 43, "r²SCAN": 41}, "Huang_Rhys_factor": {"HSE06": 23.0, "DD-r²SCAN": 24.0, "HISS": 24.0, "r²SCAN": 22.0}}, {"charge": 1, "net_spin_μB": 0, "structure_in_HSE06": "One H lies between the sites, with 1 C at 1.09 Å and 5 O at 2.07 to 2.47 Å. One C lies 0.82 Å from a 3-fold site of O, with 1 H at 1.09 Å, 1 O at 1.52 Å, 1 Hf at 2.12 Å and 1 Zr at 2.22 Å. Those two atoms are 1.09 Å apart.", "relaxation_energy_eV": {"HSE06": 1.1, "DD-r²SCAN": 1.12, "HISS": 1.17, "r²SCAN": 1.04}, "phonon_energy_meV": {"HSE06": 38, "DD-r²SCAN": 38, "HISS": 39, "r²SCAN": 37}, "Huang_Rhys_factor": {"HSE06": 25.0, "DD-r²SCAN": 25.0, "HISS": 26.0, "r²SCAN": 24.0}}], "electron_capture": {"reaction": "C_O–H_i(+2) + e⁻ → C_O–H_i(+1)", "centre": "attractive", "energy_released_eV": {"HSE06": 3.24, "DD-r²SCAN": 3.56, "HISS": 3.53, "r²SCAN": 2.83}, "Marcus's_barrier_eV": {"HSE06": 1.04, "DD-r²SCAN": 1.31, "HISS": 1.18, "r²SCAN": 0.78}, "emitted_light_eV": {"HSE06": 2.14, "DD-r²SCAN": 2.43, "HISS": 2.36, "r²SCAN": 1.8}, "its_width_at_0_K_eV": {"HSE06": 0.55, "DD-r²SCAN": 0.56, "HISS": 0.58, "r²SCAN": 0.54}, "absorbed_light_that_frees_the_carrier_eV": {"HSE06": 4.35, "DD-r²SCAN": 4.69, "HISS": 4.71, "r²SCAN": 3.86}, "doubts_on_the_cross_section": "An attractive centre often captures much faster through its hydrogen-like states.", "direct_multiphonon_cross_section_at_300_K_cm²": {"HSE06": 6.4e-24, "DD-r²SCAN": "under 1e-24", "HISS": "under 1e-24", "r²SCAN": 1e-21}, "in_HSE06": {"coupling_eV_per_u½Å": 0.01, "coupling_taken_at": "C_O–H_i(+1)", "Sommerfeld_factor_at_300_K": 18.0, "coefficient_at_300_K_cm³_per_s": 5.6e-17, "cross_section_cm²": {"150 K": "under 1e-24", "450 K": 9e-23}, "its_activation_energy_near_300_K_eV": 0.14}}, "hole_capture": {"reaction": "C_O–H_i(+1) + h⁺ → C_O–H_i(+2)", "centre": "repulsive", "energy_released_eV": {"HSE06": 2.37, "DD-r²SCAN": 2.77, "HISS": 2.96, "r²SCAN": 1.63}, "Marcus's_barrier_eV": {"HSE06": 0.37, "DD-r²SCAN": 0.6, "HISS": 0.68, "r²SCAN": 0.09}, "emitted_light_eV": {"HSE06": 1.27, "DD-r²SCAN": 1.64, "HISS": 1.78, "r²SCAN": 0.61}, "its_width_at_0_K_eV": {"HSE06": 0.54, "DD-r²SCAN": 0.55, "HISS": 0.57}, "absorbed_light_that_frees_the_carrier_eV": {"HSE06": 3.48, "DD-r²SCAN": 3.9, "HISS": 4.13, "r²SCAN": 2.67}, "doubts_on_the_cross_section": "With the coupling at C_O–H_i(+1) instead, HSE06 gives 6.1e-22 cm².", "direct_multiphonon_cross_section_at_300_K_cm²": {"HSE06": 1.1e-20, "DD-r²SCAN": 7.8e-23, "HISS": 1.6e-23, "r²SCAN": 7.9e-18}, "its_range_among_the_hybrids_in_decades": 2.8, "in_HSE06": {"coupling_eV_per_u½Å": 0.017, "coupling_taken_at": "C_O–H_i(+2)", "Sommerfeld_factor_at_300_K": 0.016, "coefficient_at_300_K_cm³_per_s": 8.4e-14, "cross_section_cm²": {"150 K": 7.2e-22, "450 K": 9.2e-20}, "its_activation_energy_near_300_K_eV": 0.13}}, "agreement_between_methods": {"the_level_lies": {"in the gap's lower half": "HSE06, DD-r²SCAN, HISS and r²SCAN"}, "the_lower_barrier_on_the_curves_is": {"the hole's": "HSE06, DD-r²SCAN, HISS and r²SCAN"}, "the_electron's_capture_is": {"inverted": "HSE06, DD-r²SCAN, HISS and r²SCAN"}, "the_hole's_capture_is": {"inverted": "HSE06, DD-r²SCAN, HISS and r²SCAN"}, "range_of_λ_among_the_hybrids_as_percent_of_its_mean": 6}, "atoms_in_HSE06": {"orbital_that_takes_the_carrier": "By Löwdin's projections at x = 0.5 and one k-point, which can make like atoms differ, it has 49% on C1 (mostly p), 14% on Hf1 (mostly d), 10% on Zr1 (mostly d) and 9% on O1 (mostly p), and 1% on the half of the atoms that is furthest from the defect.", "bonds_and_near_distances_that_change_most_Å_from_+2_to_+1": ["Hf3–C1 2.907 → 3.051", "O1–C1 1.390 → 1.524", "Zr1–O1 3.058 → 2.953", "Zr1–C1 2.321 → 2.221", "Hf1–C1 2.218 → 2.118", "O1–Hf1 2.324 → 2.247"], "columns": "atom | place at x = 0, in Å from the defect's middle | move to x = 1, in Å | moments at x = 0 and 1, in μB | Bader charges likewise", "nearest_atoms": ["C1 | 0.38 0.23 -0.26 | -0.21 0.06 -0.05 | 0.45 0.00 | -0.03 -0.50", "H1 | 0.28 -0.48 0.55 | -0.16 0.01 -0.08 | 0.02 0.00 | -0.06 -0.11", "O1 | 1.68 0.70 -0.27 | -0.05 0.01 -0.03 | 0.12 0.00 | -1.27 -1.24", "O2 | 1.51 -1.77 1.70 | -0.02 0.01 -0.01 | 0.00 0.00 | -1.39 -1.39", "Hf1 | 0.19 2.27 0.57 | 0.00 -0.05 -0.04 | 0.14 0.00 | 2.66 2.62", "O3 | 1.32 -1.83 -0.91 | 0.03 -0.04 0.00 | 0.06 0.00 | -1.36 -1.38", "Hf2 | -2.52 -0.84 0.49 | 0.03 0.00 0.00 | 0.00 0.00 | 2.76 2.76", "Zr1 | -0.04 -0.81 -2.30 | 0.03 0.02 0.05 | 0.09 0.00 | 2.66 2.63", "O4 | -1.34 -1.91 -0.85 | -0.01 -0.07 0.01 | 0.01 0.00 | -1.40 -1.39", "O5 | 0.75 1.03 2.29 | -0.01 0.01 0.06 | 0.01 0.00 | -1.36 -1.36", "O6 | -1.15 -2.11 1.69 | 0.00 -0.01 0.00 | 0.00 0.00 | -1.39 -1.39", "Zr2 | -0.10 -0.72 2.98 | 0.00 0.01 -0.01 | 0.00 0.00 | 2.75 2.74", "O7 | -3.19 0.89 -0.32 | 0.01 0.01 0.02 | 0.00 0.00 | -1.38 -1.39", "O8 | -1.79 0.32 2.08 | -0.04 -0.04 0.07 | 0.01 0.00 | -1.38 -1.38", "Hf3 | 2.96 -0.90 0.46 | -0.06 0.04 -0.03 | 0.01 0.00 | 2.77 2.78"]}, "curves_in_HSE06": {"columns": "x | Q in u½Å | the cell's energy in eV above its own minimum, of C_O–H_i(+2) | of C_O–H_i(+1). Brackets mark a point that the curve leaves out, as one charge's electrons are changing their state there or before it, and a dash one that wasn't obtained.", "points": ["-1.59 | -3.38 | 2.604 | (5.647)", "-1.19 | -2.52 | 1.409 | 4.059", "-0.79 | -1.68 | 0.612 | 2.717", "-0.40 | -0.85 | 0.151 | 1.633", "0.00 | 0.00 | 0.000 | 0.817", "0.25 | 0.53 | 0.055 | 0.453", "0.50 | 1.06 | 0.215 | 0.198", "0.75 | 1.59 | 0.472 | 0.049", "1.00 | 2.12 | 0.817 | 0.000", "1.42 | 3.02 | 1.574 | 0.132", "1.90 | 4.04 | 2.658 | 0.586", "2.42 | 5.13 | (3.927) | 1.382", "2.98 | 6.33 | – | 2.576"]}, "host_crystal": {"primitive_cell_Å": ["0.0000 5.0511 0.0000", "-0.0077 0.0000 5.0781", "5.2654 0.0000 -0.0080"], "supercell_matrix": [[-2, 1, -1], [1, -2, -1], [-1, -2, 1]], "nearest_image_Å": 12.5, "means_over_directions_in_r²SCAN": {"optical_permittivity": 4.88, "static_permittivity": 23.6, "mean_longitudinal_optical_phonon_meV": 83}, "masses_of_one_band_and_valley_in_HSE06": {"electron": {"density_of_states": 1.8, "harmonic_mean": 1.8}, "hole": {"density_of_states": 2.5, "harmonic_mean": 1.7}}}, "notes_on_the_results": {"notes_with_values_in_HSE06_unless_they_name_another_method": ["In C_O–H_i(+2), C has left its site.", "C_O–H_i(+2) is never the lowest charge (a negative U), by at least 0.37 eV: +3 and +1 are equal at 2.72 eV from the valence band's edge, though their lowest states and its own aren't all on one kind of site.", "This C_O–H_i(+1) lies 0.03 eV above the lowest that was found at that charge, which lies on site 1 of O's 4 kinds (1 Hf and 2 Zr at a mean 2.11 Å in the crystal). The level between the two charges' lowest states, which needs a change of site, is at 2.35 eV from the valence band's edge."]}, "run_times": ["HSE06 relaxation and search for lower electronic states in our DFT code, 3 runs (145 atoms): 29 to 31 s each on one H100.", "HSE06 in our DFT code: both charges' relaxations, the points of both curves, and the searches for lower electronic states (145 atoms): 219 s on one H100.", "HSE06 relaxation of the perfect supercell, and band edges in the primitive cell, in our DFT code (144 atoms): 24 s on one H200.", "HSE06 electron–phonon couplings with the band edges in our DFT code (145 atoms): 171 s on one H100.", "DD-r²SCAN in our DFT code: both charges' relaxations, the points of both curves, and the searches for lower electronic states (145 atoms): 269 s on one H100.", "DD-r²SCAN relaxation of the perfect supercell, and band edges in the primitive cell, in our DFT code (144 atoms): 24 s on one H200.", "HISS in our DFT code: both charges' relaxations, the points of both curves, and the searches for lower electronic states (145 atoms): 297 s on one H100.", "HISS relaxation of the perfect supercell, and band edges in the primitive cell, in our DFT code (144 atoms): 34 s on one H200.", "r²SCAN in our DFT code: both charges' relaxations, the points of both curves, and the searches for lower electronic states (145 atoms): 1,057 s on 32 vCPUs (AMD EPYC 9755).", "r²SCAN relaxation of the perfect supercell, and band edges in the primitive cell, in our DFT code (144 atoms): 17 s on 32 vCPUs (AMD EPYC)."]}